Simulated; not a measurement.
{"formula": "CePH", "space_group": "P6_3/mmc", "property": "orbital make-up of the electronic states", "method": {"name": "r²SCAN, with Löwdin's projections of the states", "program": "our DFT code", "known_error": "In our tests on 61 crystals, our DFT code and VASP agreed within 0.05 eV on a centre and 1 point on a share nine times in ten, but another choice of orbitals often changes a share by 10 to 60% of itself, and typically moves a centre by 0.1 eV, or by 0.3 for an early metal's d and 0.7 for a metal's p."}, "notes": ["Our DFT code projects the states on free atoms' orbitals, made orthogonal by Löwdin's method, and our own script averages over energy, so counts and shares are approximate.", "A shell's centre is the mean energy of the middle 80% of its filled states, over all its element's atoms, and its marks are the means around their 10% and 90% points. Its count includes its share of the bonds, so a formally empty shell has one too.", "Energies are from the valence-band top, and states are counted down to −12 eV, or −17 for Ce 5d and P 3p. A shell may have gaps between its marks, so its centre is a mean and needn't be a level. Weight in a distant band can pull a mark far out, and the centre too.", "The shares of the highest filled and the lowest empty state are means over any states that are degenerate with them. Those within 0.3 eV can differ, since a flatter band nearby can outweigh that state.", "The rest of the states lies in shells that aren't named, such as most elements' outer s, or in no orbital, as between the atoms. Most metals' empty p shells aren't projected on, so their neighbours' counts and shares take in part of that weight.", "The d shell of Ce is wide enough to take in part of the neighbours' states, so its weight in the filled states can be too high.", "These states are calculated without spin–orbit coupling, which would split Ce 4f.", "The remaining notes are on the crystal's structure and ground state.", "r²SCAN leaves the 4f electron of trivalent Ce at the Fermi level, which can make an insulator a metal. A partly filled 4f shell has several states in r²SCAN, and a calculation can end in one that is up to 0.1 eV per atom above the lowest."], "caution": "The crystal's structure or ground state is in some doubt; see the notes after the results.", "structure": {"cell": {"a": 3.935, "c": 7.253}, "sites": [["Ce", "2c", "1/3", "2/3", 0.25], ["P", "2a", 0, 0, 0], ["H", "2d", "1/3", "2/3", 0.75]], "relaxed_in": "r²SCAN", "starting_structure": "a calculated one, made by putting other elements into a structure from the Materials Project or the Crystallography Open Database and relaxing it with the learned potential PET-OMat"}, "values": {"filled_shells": {"Ce 5d": {"electrons_per_atom": 2.4, "centre_eV": null, "lower_mark_eV": null, "upper_mark_eV": -0.7}, "Ce 4f": {"electrons_per_atom": 1.0, "centre_eV": -0.68, "lower_mark_eV": -2.0, "upper_mark_eV": -0.3}, "P 3p": {"electrons_per_atom": 3.5, "centre_eV": -1.27, "lower_mark_eV": -2.9, "upper_mark_eV": -0.4}, "H 1s": {"electrons_per_atom": 1.0, "centre_eV": -2.91, "lower_mark_eV": -4.0, "upper_mark_eV": -0.6}}, "shares_within_0.3_eV_of_the_valence_band_top_percent": {"P 3p": 51, "Ce 4f": 38, "Ce 5d": 6, "H 1s": 3, "the rest": 2}, "shares_within_0.3_eV_of_the_conduction_band_bottom_percent": {"Ce 4f": 95, "Ce 5d": 4, "the rest": 1}, "shares_of_the_highest_filled_state_percent": {"Ce 4f": 56, "P 3p": 42, "the rest": 2}, "shares_of_the_lowest_empty_state_percent": {"Ce 4f": 61, "Ce 5d": 36, "the rest": 2}}, "ground_state": {"method": "r²SCAN", "program": "our DFT code", "energy_above_hull_meV_per_atom": 53, "magnetic_order": "none"}, "notes_on_the_results": {"notes": ["Part of Ce 5d lies far down, among the s bands, which pull its lower mark down to −7.5 eV, and can pull its centre too, which comes out at −2.47 eV, so neither is given as a value.", "The remaining notes are on the crystal's structure and ground state.", "At its size, the gap in r²SCAN is typically 20 to 40% too narrow, by our tests, and can be under half the real one.", "Its Ce comes out tetravalent, with no moment, which is doubtful in a compound without N, O, F or Cl: in our tests Ce was trivalent in all 30 such compounds that had a gap and a measured structure, though most of their formulas ask for that. So the real crystal, if it exists, may have moments on Ce, and then a narrower gap or none, whatever the method's usual error."]}, "run_times": {"this_property": ["Our DFT code, r²SCAN single point with density of states (6 atoms, 324 k-points, 2,048-point k-mesh for the density of states): 29 s on 4 vCPUs (Intel Xeon)."]}}